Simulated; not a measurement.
{"material": "amorphous As₂₃Sb₆Te₇₁", "family": "chalcogenide glasses", "design": {"Ge": 0, "As": 23, "Sb": 6, "Si": 0, "Ga": 0, "chalcogens": {"Te": 100}}, "nominal_atomic_percent": {"As": 23, "Sb": 6, "Te": 71.0}, "method": "One small cell of this glass, which a learned potential quenched from the melt. r²SCAN-D3 in the DFT code relaxed the atoms without spin, in a cell whose volume the potential had set, and HSE06 was run on the result. A gap lies between a cell's highest filled and lowest empty levels at Γ. The gap without tail states leaves about four orbitals per hundred atoms out of each band. The formation energy is from the elements' crystals, with no correction. The quench is many orders of magnitude faster than any real melt's, and the glass has no hydrogen or pores, so a deposited film may be denser or lighter. This composition may crystallise or unmix when it is really melted. In tests r²SCAN-D3 lowered the potential's resting cells by 20 to 75 meV/atom, so the potential's structures are approximate. No glass with Sb and without Ge was compared with measurements. In such selenides this potential has given Sb four Se at 2.72 Å, where measured Ge–Ga–Sb–Se glasses have three at 2.58 Å, so this network may be its artefact.", "check_against_measurements": "None of these values has been checked against measurements.", "atoms_in_the_cell": {"As": 19, "Sb": 5, "Te": 58}, "shows_crystalline_order": false, "formation_energy_ev_per_atom": 0.102, "r2scan_gap_ev": 0.273, "r2scan_gap_without_tail_states_ev": 0.948, "hse06_gap_ev": 0.425, "hse06_gap_without_tail_states_ev": 1.251, "relaxation": {"converged": true, "steps": 25, "energy_change_ev": -3.639, "largest_force_left_ev_per_angstrom": 0.049}, "structure_from_the_learned_potential": {"cubic_cell_side_angstrom": 14.013, "positions_angstrom": {"As": [[12.911, 3.813, 2.214], [12.484, 1.23, 4.692], [0.412, 13.834, 7.674], [4.77, 2.99, 0.479], [1.382, 3.502, 2.546], [8.247, 11.223, 11.902], [5.208, 0.155, 5.424], [10.238, 9.814, 12.466], [7.803, 5.257, 9.642], [5.271, 0.423, 7.92], [11.981, 10.333, 8.024], [4.025, 9.84, 13.882], [6.16, 11.009, 8.585], [12.805, 3.122, 13.791], [2.21, 0.325, 9.39], [4.097, 5.326, 5.437], [4.347, 3.288, 4.035], [3.14, 1.559, 5.345], [11.319, 6.424, 9.758]], "Sb": [[6.812, 2.566, 4.848], [10.497, 8.029, 7.585], [1.289, 8.356, 8.767], [7.498, 6.165, 0.174], [10.618, 12.037, 3.383]], "Te": [[9.407, 4.327, 1.788], [8.824, 12.833, 5.439], [5.433, 8.463, 8.901], [5.676, 3.028, 8.105], [3.748, 8.43, 6.712], [10.96, 0.644, 1.972], [4.442, 0.45, 13.63], [7.529, 6.463, 7.251], [6.442, 3.95, 12.621], [13.974, 9.76, 6.364], [9.519, 13.532, 12.182], [12.662, 6.932, 6.026], [0.975, 0.709, 11.684], [13.442, 13.943, 0.953], [13.526, 5.234, 12.34], [12.976, 9.363, 10.234], [7.869, 0.203, 8.393], [8.697, 10.74, 9.328], [4.97, 11.801, 10.835], [10.078, 1.548, 5.791], [11.949, 11.838, 13.273], [9.511, 9.078, 0.898], [2.075, 7.916, 11.604], [2.446, 11.727, 3.577], [0.118, 5.784, 8.277], [12.856, 12.645, 4.993], [9.037, 7.202, 11.046], [2.305, 8.693, 3.667], [7.737, 11.273, 1.334], [10.201, 3.259, 13.318], [12.214, 13.495, 9.073], [4.151, 6.057, 11.488], [5.431, 13.697, 2.104], [13.851, 2.236, 6.807], [3.222, 4.324, 7.825], [11.157, 4.327, 5.661], [6.506, 7.62, 3.827], [1.727, 5.855, 4.433], [5.392, 5.726, 2.02], [5.436, 9.91, 2.202], [2.275, 3.725, 14.013], [7.483, 1.061, 11.012], [2.522, 3.798, 10.828], [2.094, 11.857, 14.009], [8.732, 5.438, 4.693], [2.408, 7.963, 0.862], [0.03, 10.006, 0.129], [10.141, 4.076, 9.348], [13.158, 6.433, 2.187], [12.625, 1.77, 10.643], [2.477, 11.707, 9.648], [1.794, 0.864, 3.156], [4.013, 11.729, 5.84], [7.67, 10.068, 5.416], [6.244, 8.26, 12.446], [11.91, 7.016, 13.781], [10.133, 9.124, 4.646], [7.493, 1.584, 2.244]]}}, "structure_relaxed_by_dft": {"cubic_cell_side_angstrom": 14.013, "positions_angstrom": {"As": [[13.083, 3.929, 2.169], [12.466, 1.157, 4.705], [13.816, 13.415, 7.87], [4.957, 2.787, 0.406], [1.607, 3.708, 2.268], [8.117, 11.486, 12.198], [4.714, 0.191, 5.694], [10.18, 10.127, 12.726], [7.842, 5.622, 9.929], [5.002, 0.737, 8.129], [11.785, 10.136, 8.22], [4.458, 9.574, 0.079], [6.204, 11.08, 8.638], [13.027, 3.116, 13.838], [1.72, 13.993, 9.431], [4.374, 5.435, 4.876], [4.804, 3.263, 3.851], [3.169, 2.095, 5.322], [11.534, 6.357, 9.941]], "Sb": [[7.16, 2.577, 4.948], [10.557, 7.817, 7.555], [1.224, 8.309, 8.516], [7.795, 6.269, 13.879], [10.276, 11.993, 3.334]], "Te": [[9.765, 4.386, 1.862], [8.303, 12.842, 5.344], [5.391, 8.544, 8.976], [5.873, 3.235, 7.947], [3.302, 8.479, 6.259], [10.572, 0.385, 1.912], [4.993, 0.216, 13.838], [7.13, 6.925, 7.587], [6.655, 3.76, 12.655], [13.949, 10.014, 6.741], [9.217, 13.859, 12.438], [12.65, 6.714, 5.859], [0.559, 0.519, 11.736], [12.778, 12.489, 1.619], [13.824, 5.238, 12.418], [12.895, 9.108, 10.331], [7.586, 0.277, 8.223], [8.621, 11.027, 9.597], [4.966, 11.928, 10.857], [10.206, 1.29, 6.091], [12.274, 11.862, 12.909], [9.48, 9.037, 0.975], [2.337, 7.8, 11.544], [2.482, 11.884, 3.289], [14.001, 5.688, 8.005], [12.745, 12.567, 4.838], [9.31, 7.574, 10.886], [2.201, 8.862, 3.684], [7.58, 11.358, 1.481], [10.431, 3.316, 13.39], [11.638, 13.554, 9.364], [4.142, 5.821, 10.914], [5.99, 13.693, 2.354], [13.969, 1.791, 6.845], [3.769, 4.958, 7.378], [10.989, 3.95, 5.724], [6.982, 7.633, 3.405], [1.823, 5.539, 4.177], [5.803, 5.743, 1.775], [5.31, 9.812, 2.64], [2.589, 3.535, 13.546], [7.505, 1.372, 10.868], [2.619, 3.502, 10.695], [2.226, 11.939, 0.032], [8.468, 5.126, 4.996], [2.546, 7.753, 0.427], [0.401, 9.852, 13.809], [9.917, 4.285, 9.128], [13.034, 6.581, 2.07], [12.471, 1.879, 10.563], [2.387, 11.523, 10.031], [1.842, 1.161, 3.233], [3.08, 12.225, 6.181], [7.558, 10.11, 5.609], [6.242, 8.355, 12.57], [11.971, 6.948, 13.57], [9.996, 9.032, 4.948], [8.012, 2.097, 2.172]]}}, "run_times": ["a learned potential's quench at 0.5 K/ps in LAMMPS, 4 melts to a run, 4 runs (400 atoms): 4,261 to 4,460 s each on 4 vCPUs (AMD EPYC, Intel Xeon).", "a learned potential's quench of 6 small cells in LAMMPS (82 atoms): 195 s on 4 vCPUs (AMD EPYC).", "r²SCAN-D3 relaxation, 6 runs (82 to 83 atoms): 242 to 472 s each on 16 vCPUs (AMD EPYC).", "r²SCAN-D3 single point, 6 runs (82 to 83 atoms): 11 to 26 s each on 16 vCPUs (AMD EPYC, Intel Xeon).", "HSE06 single point, 6 runs (82 to 83 atoms): 37 to 85 s each on 16 vCPUs (AMD EPYC, Intel Xeon)."]}